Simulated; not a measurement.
{"series": "on hydroxylated monoclinic HfO₂(001), with 7.6 bridging OH per nm²: first MCl₄ binds at O–H and loses Cl as HCl; and in this step H₂O replaces the grafted group's Cl with OH, releasing HCl", "what_changes": "the central atom M", "about": "These values are gathered from the members' own records, and the series may have further members that aren't given here. A pair of members is compared in the methods that have both. The methods disagree on it if two put it in opposite orders, each by more than any stated margin, and it's otherwise too close to tell if one is within that margin. Signs are counted likewise. A percentage is null where the mean size is within the margin. Agreement between methods doesn't show that they're right.", "quantities": [{"quantity": "the adsorption energy, in eV", "methods_and_checks": ["Plane-wave PAW DFT on slabs in VASP 6.6.1, with no zero-point terms. A learned potential proposed the structures, r²SCAN+rVV10 converged them, and any other method is a single point on those. This sort of step missed our check against measurements. Against 4 measured apparent activation energies, of silanes with silica's OH and of water with Al–CH₃, with zero-point terms added, r²SCAN+rVV10 was off by 0.27 eV on average (31% of their mean size), and too low in 2. On the same structures the error was 0.26 eV (30%) in HSE06-D3(BJ), 0.28 eV (33%) in rev-vdW-DF2, 0.48 eV (56%) in RPBE. Of 5 differences over 0.3 eV between those cases, r²SCAN+rVV10 had the right sign in 3, and was off by 0.45 eV (55%) on average. One reference was measured in supercritical CO₂, and one is our slope through two measured rates. No barrier of a metal precursor, or on a nitride, was checked. As a rough test of energies, one molecule's ligand exchanges in r²SCAN+rVV10 released this share of a whole cycle's measured heat, which includes the film's condensation: 72% for Al₂O₃. These checks, and any counts of repeated searches, are from calculations in our DFT code, another code. On our DFT code's structures for 81 cases, VASP's barriers and energies differed from that code's by a mean 0.016 eV in r²SCAN+rVV10 (1.4% of their mean size), by 0.009 eV or less in HSE06-D3(BJ) and RPBE (under 1%), and by 0.031 eV in rev-vdW-DF2 (3%). In the 38 quickest of 64 cases that were repeated whole, r²SCAN+rVV10's values differed by a median 0.013 eV (1%). But three of those searches ended with another path or site, and had values up to fourfold, or 1.5 eV, apart. RPBE has no dispersion term, so can put a state that dispersion binds, as it does a large adsorbed molecule, far too high. The methods' agreement is therefore also counted without it."], "members": [{"member": "Ti", "r²SCAN+rVV10": -1.38, "HSE06-D3(BJ)": -1.25, "rev-vdW-DF2": -1.19, "RPBE": -0.51}, {"member": "Zr", "note": "Its own record lists a doubt.", "r²SCAN+rVV10": -1.34, "HSE06-D3(BJ)": -1.2, "rev-vdW-DF2": -1.16, "RPBE": -0.48}], "agreement": {"margin": 0.03, "all methods but RPBE": {"on_each_member's_sign": {"agree": 2, "disagree": 0}, "on_each_pair's_order": {"agree": 0, "disagree": 0, "too_close_to_tell": 1}}, "all methods": {"on_each_member's_sign": {"agree": 2, "disagree": 0}, "on_each_pair's_order": {"agree": 0, "disagree": 0, "too_close_to_tell": 1}}, "HSE06-D3(BJ) against r²SCAN+rVV10": {"on_each_member's_sign": {"agree": 2, "disagree": 0}, "on_each_pair's_order": {"agree": 1, "disagree": 0}, "mean_difference": 0.135, "mean_absolute_difference_as_percent_of_the_mean_size": 9.9, "mean_absolute_difference_in_changes_between_members_as_percent_of_their_mean_size": 25.0}, "rev-vdW-DF2 against r²SCAN+rVV10": {"on_each_member's_sign": {"agree": 2, "disagree": 0}, "on_each_pair's_order": {"agree": 0, "disagree": 0, "too_close_to_tell": 1}, "mean_difference": 0.185, "mean_absolute_difference_as_percent_of_the_mean_size": 13.6, "mean_absolute_difference_in_changes_between_members_as_percent_of_their_mean_size": 25.0}, "RPBE against r²SCAN+rVV10": {"on_each_member's_sign": {"agree": 2, "disagree": 0}, "on_each_pair's_order": {"agree": 0, "disagree": 0, "too_close_to_tell": 1}, "mean_difference": 0.865, "mean_absolute_difference_as_percent_of_the_mean_size": 63.6, "mean_absolute_difference_in_changes_between_members_as_percent_of_their_mean_size": 25.0}}}, {"quantity": "the reaction energy, in eV", "methods_and_checks": ["Plane-wave PAW DFT on slabs in VASP 6.6.1, with no zero-point terms. A learned potential proposed the structures, r²SCAN+rVV10 converged them, and any other method is a single point on those. This sort of step missed our check against measurements. Against 4 measured apparent activation energies, of silanes with silica's OH and of water with Al–CH₃, with zero-point terms added, r²SCAN+rVV10 was off by 0.27 eV on average (31% of their mean size), and too low in 2. On the same structures the error was 0.26 eV (30%) in HSE06-D3(BJ), 0.28 eV (33%) in rev-vdW-DF2, 0.48 eV (56%) in RPBE. Of 5 differences over 0.3 eV between those cases, r²SCAN+rVV10 had the right sign in 3, and was off by 0.45 eV (55%) on average. One reference was measured in supercritical CO₂, and one is our slope through two measured rates. No barrier of a metal precursor, or on a nitride, was checked. As a rough test of energies, one molecule's ligand exchanges in r²SCAN+rVV10 released this share of a whole cycle's measured heat, which includes the film's condensation: 72% for Al₂O₃. These checks, and any counts of repeated searches, are from calculations in our DFT code, another code. On our DFT code's structures for 81 cases, VASP's barriers and energies differed from that code's by a mean 0.016 eV in r²SCAN+rVV10 (1.4% of their mean size), by 0.009 eV or less in HSE06-D3(BJ) and RPBE (under 1%), and by 0.031 eV in rev-vdW-DF2 (3%). In the 38 quickest of 64 cases that were repeated whole, r²SCAN+rVV10's values differed by a median 0.013 eV (1%). But three of those searches ended with another path or site, and had values up to fourfold, or 1.5 eV, apart. RPBE has no dispersion term, so can put a state that dispersion binds, as it does a large adsorbed molecule, far too high. The methods' agreement is therefore also counted without it."], "members": [{"member": "Ti", "r²SCAN+rVV10": -0.13, "HSE06-D3(BJ)": -0.03, "rev-vdW-DF2": -0.07, "RPBE": -0.1}, {"member": "Zr", "note": "Its own record lists a doubt.", "r²SCAN+rVV10": -0.05, "HSE06-D3(BJ)": 0.04, "rev-vdW-DF2": -0.02, "RPBE": -0.05}], "agreement": {"margin": 0.03, "all methods but RPBE": {"on_each_member's_sign": {"agree": 0, "disagree": 1, "too_close_to_tell": 1}, "on_each_pair's_order": {"agree": 1, "disagree": 0}}, "all methods": {"on_each_member's_sign": {"agree": 0, "disagree": 1, "too_close_to_tell": 1}, "on_each_pair's_order": {"agree": 1, "disagree": 0}}, "HSE06-D3(BJ) against r²SCAN+rVV10": {"on_each_member's_sign": {"agree": 0, "disagree": 1, "too_close_to_tell": 1}, "on_each_pair's_order": {"agree": 1, "disagree": 0}, "mean_difference": 0.095, "mean_absolute_difference_as_percent_of_the_mean_size": 105.6, "mean_absolute_difference_in_changes_between_members_as_percent_of_their_mean_size": 12.5}, "rev-vdW-DF2 against r²SCAN+rVV10": {"on_each_member's_sign": {"agree": 1, "disagree": 0, "too_close_to_tell": 1}, "on_each_pair's_order": {"agree": 1, "disagree": 0}, "mean_difference": 0.045, "mean_absolute_difference_as_percent_of_the_mean_size": 50.0, "mean_absolute_difference_in_changes_between_members_as_percent_of_their_mean_size": 37.5}, "RPBE against r²SCAN+rVV10": {"on_each_member's_sign": {"agree": 2, "disagree": 0}, "on_each_pair's_order": {"agree": 1, "disagree": 0}, "mean_difference": 0.015, "mean_absolute_difference_as_percent_of_the_mean_size": 16.7, "mean_absolute_difference_in_changes_between_members_as_percent_of_their_mean_size": 37.5}}}]}